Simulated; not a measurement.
{"series": "Permittivity and gap: anatase TiO₂, as a (001) film clamped to the lattice of an electrode", "what_changes": "the electrode", "about": "These values are gathered from the members' own records, and the series may have further members that aren't given here. A pair of members is compared in the methods that have both. The methods disagree on it if two put it in opposite orders, each by more than any stated margin, and it's otherwise too close to tell if one is within that margin. Signs are counted likewise. A percentage is null where the mean size is within the margin. Agreement between methods doesn't show that they're right.", "quantities": [{"quantity": "1000 over the static permittivity normal to the film", "methods_and_checks": ["DFT in VASP at 0 K, in small ordered cells, from structures that the learned potential PET-MAD proposed. Each functional has its own relaxations. A ferroelectric cell's permittivity is that of one frozen domain. So a dopant or strain that makes it more polar can lower it here, and yet raise it at room temperature, by bringing the Curie point nearer. No such permittivity has a check against measurements. Of the checks against measurements that bear on such cells, r²SCAN+rVV10 passed 1 and missed 3, as the members' records say."], "members": [{"member": "CaRuO₃", "r²SCAN+rVV10": 36.7, "PBEsol": 34.4, "LDA": 36.8}, {"member": "LaNiO₃", "r²SCAN+rVV10": 36.5, "PBEsol": 34.1, "LDA": 36.6}, {"member": "SrRuO₃", "r²SCAN+rVV10": 19.3, "PBEsol": 14.6, "LDA": 30.0}, {"member": "SrVO₃", "r²SCAN+rVV10": 36.7, "PBEsol": 34.4, "LDA": 36.8}], "agreement": {"margin": 0.5, "all methods": {"on_each_member's_sign": {"agree": 4, "disagree": 0}, "on_each_pair's_order": {"agree": 3, "disagree": 0, "too_close_to_tell": 3}}, "PBEsol against r²SCAN+rVV10": {"on_each_member's_sign": {"agree": 4, "disagree": 0}, "on_each_pair's_order": {"agree": 3, "disagree": 0, "too_close_to_tell": 3}, "mean_difference": -2.93, "mean_absolute_difference_as_percent_of_the_mean_size": 9.1, "mean_absolute_difference_in_changes_between_members_as_percent_of_their_mean_size": 13.9}, "LDA against r²SCAN+rVV10": {"on_each_member's_sign": {"agree": 4, "disagree": 0}, "on_each_pair's_order": {"agree": 3, "disagree": 0, "too_close_to_tell": 3}, "mean_difference": 2.75, "mean_absolute_difference_as_percent_of_the_mean_size": 8.5, "mean_absolute_difference_in_changes_between_members_as_percent_of_their_mean_size": 60.7}}}, {"quantity": "1000 over the mean static permittivity", "methods_and_checks": ["DFT in VASP at 0 K, in small ordered cells, from structures that the learned potential PET-MAD proposed. Each functional has its own relaxations. A ferroelectric cell's permittivity is that of one frozen domain. So a dopant or strain that makes it more polar can lower it here, and yet raise it at room temperature, by bringing the Curie point nearer. No such permittivity has a check against measurements. Of the checks against measurements that bear on such cells, r²SCAN+rVV10 passed 1 and missed 3, as the members' records say."], "members": [{"member": "CaRuO₃", "r²SCAN+rVV10": 16.4, "PBEsol": 15.0, "LDA": 19.4}, {"member": "LaNiO₃", "r²SCAN+rVV10": 17.7, "PBEsol": 16.5, "LDA": 20.8}, {"member": "SrRuO₃", "r²SCAN+rVV10": 16.2, "PBEsol": 13.6, "LDA": 12.6}, {"member": "SrVO₃", "r²SCAN+rVV10": 16.2, "PBEsol": 14.8, "LDA": 19.0}], "agreement": {"margin": 0.4, "all methods": {"on_each_member's_sign": {"agree": 4, "disagree": 0}, "on_each_pair's_order": {"agree": 3, "disagree": 0, "too_close_to_tell": 3}}, "PBEsol against r²SCAN+rVV10": {"on_each_member's_sign": {"agree": 4, "disagree": 0}, "on_each_pair's_order": {"agree": 3, "disagree": 0, "too_close_to_tell": 3}, "mean_difference": -1.65, "mean_absolute_difference_as_percent_of_the_mean_size": 9.9, "mean_absolute_difference_in_changes_between_members_as_percent_of_their_mean_size": 89.4}, "LDA against r²SCAN+rVV10": {"on_each_member's_sign": {"agree": 4, "disagree": 0}, "on_each_pair's_order": {"agree": 3, "disagree": 0, "too_close_to_tell": 3}, "mean_difference": 1.33, "mean_absolute_difference_as_percent_of_the_mean_size": 18.8, "mean_absolute_difference_in_changes_between_members_as_percent_of_their_mean_size": 431.9}}}, {"quantity": "the permittivity between fields of ±1 MV/cm normal to the film", "methods_and_checks": ["DFT in VASP at 0 K, in small ordered cells, from structures that the learned potential PET-MAD proposed. Each functional has its own relaxations. Of the checks against measurements that bear on such cells, r²SCAN+rVV10 passed none and missed 1, as the members' records say."], "members": [{"member": "CaRuO₃", "r²SCAN+rVV10": 27.2, "PBEsol": 29.1, "LDA": 27.1}, {"member": "LaNiO₃", "r²SCAN+rVV10": 27.5, "PBEsol": 29.3, "LDA": 27.4}, {"member": "SrRuO₃", "r²SCAN+rVV10": 50.8, "PBEsol": 64.5, "LDA": 33.5}, {"member": "SrVO₃", "r²SCAN+rVV10": 27.3, "PBEsol": 29.1, "LDA": 27.1}], "agreement": {"margin": 1.0, "all methods": {"on_each_member's_sign": {"agree": 4, "disagree": 0}, "on_each_pair's_order": {"agree": 3, "disagree": 0, "too_close_to_tell": 3}}, "PBEsol against r²SCAN+rVV10": {"on_each_member's_sign": {"agree": 4, "disagree": 0}, "on_each_pair's_order": {"agree": 3, "disagree": 0, "too_close_to_tell": 3}, "mean_difference": 4.8, "mean_absolute_difference_as_percent_of_the_mean_size": 14.5, "mean_absolute_difference_in_changes_between_members_as_percent_of_their_mean_size": 50.4}, "LDA against r²SCAN+rVV10": {"on_each_member's_sign": {"agree": 4, "disagree": 0}, "on_each_pair's_order": {"agree": 3, "disagree": 0, "too_close_to_tell": 3}, "mean_difference": -4.42, "mean_absolute_difference_as_percent_of_the_mean_size": 13.3, "mean_absolute_difference_in_changes_between_members_as_percent_of_their_mean_size": 72.8}}}, {"quantity": "the gap, in eV", "methods_and_checks": ["DFT in VASP at 0 K, in small ordered cells, from structures that the learned potential PET-MAD proposed. Each functional has its own relaxations, but for the hybrids and any G₀W₀, which are on the r²SCAN+rVV10 structures. Of the checks against measurements that bear on such cells, HSE06 passed 1 and missed none, as the members' records say."], "members": [{"member": "CaRuO₃", "r²SCAN+rVV10": 2.43, "PBEsol": 2.04, "LDA": 2.02, "HSE06": 3.58, "dielectric-dependent hybrid": 3.38, "G₀W₀": 3.78}, {"member": "LaNiO₃", "r²SCAN+rVV10": 2.46, "PBEsol": 2.08, "LDA": 2.06, "HSE06": 3.61, "dielectric-dependent hybrid": 3.41}, {"member": "SrRuO₃", "r²SCAN+rVV10": 2.53, "PBEsol": 2.12, "LDA": 1.91, "HSE06": 3.67, "dielectric-dependent hybrid": 3.53}, {"member": "SrVO₃", "r²SCAN+rVV10": 2.43, "PBEsol": 2.04, "LDA": 2.01, "HSE06": 3.57, "dielectric-dependent hybrid": 3.37}], "agreement": {"margin": 0.02, "all methods": {"on_each_member's_sign": {"agree": 4, "disagree": 0}, "on_each_pair's_order": {"agree": 2, "disagree": 3, "too_close_to_tell": 1}}, "PBEsol against r²SCAN+rVV10": {"on_each_member's_sign": {"agree": 4, "disagree": 0}, "on_each_pair's_order": {"agree": 5, "disagree": 0, "too_close_to_tell": 1}, "mean_difference": -0.392, "mean_absolute_difference_as_percent_of_the_mean_size": 15.9, "mean_absolute_difference_in_changes_between_members_as_percent_of_their_mean_size": 27.3}, "LDA against r²SCAN+rVV10": {"on_each_member's_sign": {"agree": 4, "disagree": 0}, "on_each_pair's_order": {"agree": 2, "disagree": 3, "too_close_to_tell": 1}, "mean_difference": -0.463, "mean_absolute_difference_as_percent_of_the_mean_size": 18.8, "mean_absolute_difference_in_changes_between_members_as_percent_of_their_mean_size": 203.0}, "HSE06 against r²SCAN+rVV10": {"on_each_member's_sign": {"agree": 4, "disagree": 0}, "on_each_pair's_order": {"agree": 5, "disagree": 0, "too_close_to_tell": 1}, "mean_difference": 1.15, "mean_absolute_difference_as_percent_of_the_mean_size": 46.5, "mean_absolute_difference_in_changes_between_members_as_percent_of_their_mean_size": 12.1}, "dielectric-dependent hybrid against r²SCAN+rVV10": {"on_each_member's_sign": {"agree": 4, "disagree": 0}, "on_each_pair's_order": {"agree": 5, "disagree": 0, "too_close_to_tell": 1}, "mean_difference": 0.96, "mean_absolute_difference_as_percent_of_the_mean_size": 39.0, "mean_absolute_difference_in_changes_between_members_as_percent_of_their_mean_size": 54.5}}}]}